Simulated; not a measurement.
{"material": "amorphous Tm₂O₃ on monolayer MoS₂", "family": "amorphous insulators on monolayer channels", "design": {"channel": "MoS2", "host": "Tm", "guest": null, "share": 0.3, "nitrogen": 0}, "what": "one periodic stack of amorphous Tm₂O₃ and monolayer MoS₂, with two interfaces", "formula": "Mo12Tm44H8O70S24", "method": "A stack is periodic, with one perfect trigonal prismatic sheet of 12 formula units between the two faces of a film of the insulator. The film was melted and quenched alone by the learned potential PET-MAD, with every mass set to 25 u, and four hydrogens on each face, which extra anions balance (two H₂O in an oxide). Restraints kept it within 21 Å, the anions apart, and each hydrogen on an anion near its face. That potential, with D3's dispersion, laid the sheet on the film and set the stack's height. Then r²SCAN+rVV10 relaxed its atoms for up to about eight steps at Γ, and r²SCAN at one other k-point lined up the sheet and the film's middle by the potentials at their atoms. The insulator's edges are medians over 6 cells of the glass alone, which PET-MAD quenched and r²SCAN relaxed. They are from PBE0 with 1/ε∞ of exact exchange, in one snapshot of PET-MAD's zero-point and 300 K vibrations. The sheet is cut from the 2H crystal, as r²SCAN+rVV10 relaxes that. Its edges are the free sheet's in HSE06, each moved as spin–orbit coupling moves r²SCAN's. The code is our DFT code, but for the crystal, the spin–orbit shifts and the glass's ε∞, which are VASP's.", "check_against_measurements": {"summary": "This method failed its check, against 20 barriers for holes by photoemission on MoS₂ and WS₂ of one or more layers. A change of insulator was 1.31 eV off (root mean square), where 0.5 was allowed and predicting no change gives 1.28. The values were 1.0 eV off, and the worst, one each of TiO₂ and ZnO, 2.5 eV. Three changes of channel on silica were 0.95 eV off, against 0.57. Six conduction edges by internal photoemission were from 0.4 eV too low to 1.4 eV too high. These figures are from before hydrogen was tethered to the anions in the melt. The channel's gap, which the barrier for electrons subtracts, is unchecked, as are the density, the permittivity and the bonds.", "properties": {}}, "known_limit": "Where our DFT code holds a lanthanide's 4f shell in the core, it uses pslibrary's PAW files with an added f projector. That projector was set by agreement with VASP, so a repeat in VASP isn't wholly independent.", "caveats": ["The barriers rest on the dipoles of the film's faces, which the potential and the assumed amount of hydrogen set, and the standard errors leave that out. The potential feels no long-range field, and nothing keeps a film unpolarised. So a stack's barriers are for the film's middle, between faces whose own can differ by 2 eV. An insulator that is grown on a sheet may meet it quite differently, and its screening of the sheet's gap isn't included.", "A stack has a gap if r²SCAN gives it over 0.3 eV at its one k-point. The others are averaged in, and the mean is unsound if they are the majority.", "The learned potential treated Tm as Lu. DFT has Tm with its 4f shell in the core, so the edges leave out any 4f levels.", "By our own rule, a cell is partly crystallised if its cations' strongest Bragg peak is over half a perfect crystal's. Glassy ones have 0.15 to 0.4 of it, and some lie between.", "The hybrid's gaps of these glasses can miss those of real films by about 2 eV either way. Silica's is 9.9 eV against a measured 8.9 (Afanas'ev and Stesmans, 2000).", "The quick quench leaves defects in some films, such as molecules of water, or silicon with under four anions."], "this_stack": {"electron_barrier_ev": 2.956, "hole_barrier_ev": 0.613, "r2scan_gap_at_one_k_point_ev": 1.34}, "mean_of_all_stacks": {"electron_barrier_ev": 3.193, "hole_barrier_ev": 0.374, "percent_with_a_gap": 100.0}, "partly_crystallised": false, "strongest_bragg_peak_of_the_cations": 0.478, "closest_pair_across_without_hydrogen": {"atoms": "S–O", "angstrom": 2.66}, "hydrogens_on_no_anion": 0, "oxygens_with_two_or_more_hydrogens": 0, "quench_ps": 15.3, "structure_from_learned_potential": {"lattice_angstrom": [[11.0, 0.0, 0.0], [-5.5, 9.526, 0.0], [0.0, 0.0, 23.679]], "sites_fractional": [["Mo", 0.1539, 0.6634, 0.0659], ["S", 0.8182, 0.3296, 0.0011], ["S", 0.8212, 0.3316, 0.132], ["Mo", 0.3183, 0.9938, 0.0672], ["S", 0.9869, 0.6634, 0.0003], ["S", 0.9871, 0.6631, 0.1316], ["Mo", 0.1542, 0.1629, 0.0673], ["S", 0.82, 0.8335, 0.0015], ["S", 0.8173, 0.828, 0.1309], ["Mo", 0.3204, 0.4968, 0.0661], ["S", 0.9886, 0.1626, 0.0018], ["S", 0.9874, 0.1659, 0.1324], ["Mo", 0.4859, 0.8296, 0.0664], ["S", 0.1548, 0.4973, 0.0005], ["S", 0.1543, 0.4975, 0.1316], ["Mo", 0.4843, 0.3284, 0.067], ["S", 0.154, 0.9968, 0.0011], ["S", 0.1531, 0.9952, 0.1323], ["Mo", 0.6509, 0.6629, 0.0653], ["S", 0.3193, 0.3288, 0.001], ["S", 0.3201, 0.3313, 0.1327], ["Mo", 0.8206, 0.9985, 0.0671], ["S", 0.4854, 0.6635, 0.0], ["S", 0.4861, 0.6632, 0.132], ["Mo", 0.6534, 0.1635, 0.0671], ["S", 0.32, 0.83, 0.0006], ["S", 0.3192, 0.8283, 0.1324], ["Mo", 0.8209, 0.4969, 0.066], ["S", 0.4839, 0.1603, 0.0032], ["S", 0.4858, 0.1628, 0.133], ["Mo", 0.987, 0.8298, 0.0661], ["S", 0.6511, 0.4936, 0.0006], ["S", 0.6537, 0.4972, 0.1311], ["Mo", 0.9877, 0.3308, 0.066], ["S", 0.6542, 0.9977, 0.0008], ["S", 0.6531, 0.9975, 0.1325], ["Tm", 0.8022, 0.2631, 0.7107], ["O", 0.1167, 0.7008, 0.6278], ["O", 0.999, 0.9125, 0.6487], ["O", 0.3453, 0.9394, 0.6374], ["O", 0.249, 0.6721, 0.5056], ["Tm", 0.7991, 0.993, 0.2782], ["Tm", 0.5395, 0.1761, 0.4832], ["Tm", 0.1918, 0.3498, 0.6796], ["O", 0.4968, 0.7127, 0.7155], ["O", 0.9856, 0.4098, 0.5269], ["Tm", 0.3209, 0.7429, 0.6823], ["O", 0.9876, 0.0122, 0.8644], ["Tm", 0.1671, 0.3676, 0.3344], ["O", 0.2357, 0.044, 0.8194], ["O", 0.5916, 0.8748, 0.2609], ["Tm", 0.0129, 0.2144, 0.8253], ["O", 0.4275, 0.9056, 0.7495], ["Tm", 0.7666, 0.2584, 0.8496], ["O", 0.7764, 0.9726, 0.4635], ["O", 0.9494, 0.2877, 0.8977], ["Tm", 0.9625, 0.8865, 0.5538], ["O", 0.9658, 0.9878, 0.2345], ["Tm", 0.6009, 0.6857, 0.6476], ["O", 0.5121, 0.6997, 0.4852], ["O", 0.0151, 0.7456, 0.5129], ["Tm", 0.3009, 0.2542, 0.7916], ["O", 0.0398, 0.1432, 0.3172], ["O", 0.7119, 0.0416, 0.6855], ["O", 0.187, 0.9986, 0.5613], ["Tm", 0.746, 0.8676, 0.8638], ["O", 0.6182, 0.4201, 0.4966], ["O", 0.8065, 0.8728, 0.3479], ["O", 0.6956, 0.5682, 0.6769], ["O", 0.0181, 0.4335, 0.3159], ["Tm", 0.454, 0.68, 0.3032], ["Tm", 0.2218, 0.1997, 0.5323], ["Tm", 0.0083, 0.4773, 0.6124], ["O", 0.9332, 0.3264, 0.783], ["Tm", 0.3892, 0.821, 0.4373], ["O", 0.6289, 0.6082, 0.2647], ["O", 0.4732, 0.7774, 0.6046], ["O", 0.2643, 0.5762, 0.3828], ["O", 0.3814, 0.4193, 0.7248], ["O", 0.5584, 0.2217, 0.8786], ["Tm", 0.4538, 0.4291, 0.4439], ["O", 0.7438, 0.1302, 0.3238], ["O", 0.8389, 0.5257, 0.5841], ["O", 0.3344, 0.4585, 0.278], ["O", 0.2162, 0.5921, 0.7531], ["O", 0.8086, 0.8747, 0.7778], ["O", 0.466, 0.9543, 0.5141], ["O", 0.2272, 0.8399, 0.4], ["Tm", 0.2953, 0.084, 0.3888], ["O", 0.3303, 0.2992, 0.371], ["Tm", 0.6607, 0.7689, 0.4178], ["Tm", 0.1355, 0.6559, 0.334], ["O", 0.0211, 0.7495, 0.7508], ["O", 0.5312, 0.8354, 0.3748], ["O", 0.7481, 0.0579, 0.8325], ["O", 0.7375, 0.0978, 0.5714], ["Tm", 0.8442, 0.5085, 0.4916], ["Tm", 0.8231, 0.3337, 0.3621], ["O", 0.2251, 0.5244, 0.6293], ["O", 0.9717, 0.2781, 0.6537], ["O", 0.5423, 0.7508, 0.8334], ["Tm", 0.6162, 0.4134, 0.5914], ["O", 0.9855, 0.5484, 0.4192], ["Tm", 0.2331, 0.053, 0.6519], ["Tm", 0.0201, 0.7787, 0.4223], ["Tm", 0.7743, 0.6376, 0.3353], ["O", 0.4978, 0.5207, 0.591], ["Tm", 0.6236, 0.9057, 0.7603], ["Tm", 0.8794, 0.0622, 0.6303], ["O", 0.9959, 0.101, 0.545], ["O", 0.5228, 0.4246, 0.8113], ["O", 0.0859, 0.9981, 0.4298], ["O", 0.3842, 0.1685, 0.7234], ["Tm", 0.1298, 0.4862, 0.4547], ["Tm", 0.3864, 0.5723, 0.7887], ["O", 0.9201, 0.4901, 0.6987], ["O", 0.7798, 0.695, 0.8877], ["O", 0.0976, 0.1528, 0.7457], ["O", 0.9891, 0.7286, 0.3311], ["Tm", 0.6621, 0.4728, 0.8755], ["Tm", 0.4304, 0.0674, 0.7915], ["Tm", 0.9253, 0.6802, 0.6694], ["O", 0.5464, 0.5721, 0.369], ["Tm", 0.3561, 0.578, 0.5551], ["Tm", 0.5138, 0.9861, 0.3178], ["O", 0.2355, 0.2357, 0.6213], ["Tm", 0.5587, 0.0821, 0.6208], ["Tm", 0.0144, 0.5568, 0.7786], ["Tm", 0.0241, 0.9346, 0.7789], ["O", 0.01, 0.2684, 0.4208], ["O", 0.4767, 0.0594, 0.4023], ["O", 0.399, 0.1315, 0.2983], ["O", 0.4938, 0.1958, 0.5703], ["O", 0.8388, 0.4823, 0.8434], ["O", 0.7591, 0.8438, 0.591], ["O", 0.6862, 0.4138, 0.3357], ["Tm", 0.5748, 0.3773, 0.7268], ["Tm", 0.2348, 0.8303, 0.5567], ["Tm", 0.4774, 0.3873, 0.3039], ["O", 0.7951, 0.6728, 0.4297], ["O", 0.3272, 0.7794, 0.2935], ["O", 0.7563, 0.2793, 0.4557], ["Tm", 0.8739, 0.1962, 0.4989], ["O", 0.6492, 0.284, 0.66], ["Tm", 0.9465, 0.0544, 0.3983], ["O", 0.2249, 0.3728, 0.8314], ["O", 0.2758, 0.4053, 0.4941], ["O", 0.3634, 0.2027, 0.4657], ["Tm", 0.6207, 0.8858, 0.5368], ["O", 0.643, 0.2386, 0.7727], ["H", 0.6496, 0.6216, 0.2251], ["H", 0.0437, 0.0865, 0.2837], ["H", 0.3379, 0.0885, 0.2663], ["H", 0.9923, 0.9213, 0.2215], ["H", 0.5182, 0.1808, 0.9149], ["H", 0.0187, 0.3654, 0.9192], ["H", 0.0591, 0.0238, 0.8909], ["H", 0.8678, 0.719, 0.9057]]}, "structure_after_r2scan": {"lattice_angstrom": [[11.0, 0.0, 0.0], [-5.5, 9.526, 0.0], [0.0, 0.0, 23.679]], "sites_fractional": [["Mo", 0.1165, 0.649, 0.0774], ["S", 0.7854, 0.316, 0.0109], ["S", 0.7818, 0.3157, 0.1432], ["Mo", 0.282, 0.9805, 0.0753], ["S", 0.9511, 0.6493, 0.011], ["S", 0.9487, 0.6492, 0.1431], ["Mo", 0.1157, 0.1475, 0.0775], ["S", 0.7824, 0.82, 0.0116], ["S", 0.7815, 0.8139, 0.1425], ["Mo", 0.2831, 0.4819, 0.0775], ["S", 0.9485, 0.148, 0.0124], ["S", 0.9498, 0.1488, 0.1447], ["Mo", 0.4493, 0.8156, 0.0768], ["S", 0.1161, 0.4818, 0.0121], ["S", 0.1172, 0.4829, 0.1439], ["Mo", 0.4475, 0.3144, 0.0755], ["S", 0.115, 0.9823, 0.01], ["S", 0.1181, 0.9807, 0.142], ["Mo", 0.6151, 0.6491, 0.0758], ["S", 0.2799, 0.3147, 0.0107], ["S", 0.2834, 0.3145, 0.143], ["Mo", 0.7817, 0.983, 0.0784], ["S", 0.4478, 0.6484, 0.0106], ["S", 0.4501, 0.6498, 0.1432], ["Mo", 0.6165, 0.1498, 0.0761], ["S", 0.2822, 0.8132, 0.0104], ["S", 0.2831, 0.8164, 0.1428], ["Mo", 0.7834, 0.482, 0.0763], ["S", 0.4484, 0.1475, 0.0104], ["S", 0.4481, 0.1484, 0.1418], ["Mo", 0.9494, 0.8161, 0.0765], ["S", 0.6162, 0.4816, 0.0097], ["S", 0.6146, 0.48, 0.1409], ["Mo", 0.9495, 0.3153, 0.078], ["S", 0.6168, 0.9824, 0.0107], ["S", 0.6138, 0.984, 0.1428], ["Tm", 0.8086, 0.2562, 0.7048], ["O", 0.1201, 0.7011, 0.6241], ["O", 0.0212, 0.9327, 0.6734], ["O", 0.3465, 0.937, 0.6341], ["O", 0.2593, 0.6846, 0.4996], ["Tm", 0.8104, 0.994, 0.2728], ["Tm", 0.5508, 0.1861, 0.4806], ["Tm", 0.2001, 0.3731, 0.6849], ["O", 0.5143, 0.7132, 0.7135], ["O", 0.0019, 0.4233, 0.5195], ["Tm", 0.3363, 0.7436, 0.6763], ["O", 0.001, 0.0191, 0.8622], ["Tm", 0.173, 0.3682, 0.3252], ["O", 0.2408, 0.0408, 0.8162], ["O", 0.6027, 0.8741, 0.2564], ["Tm", 0.026, 0.2227, 0.8265], ["O", 0.4413, 0.9016, 0.7445], ["Tm", 0.7728, 0.2596, 0.8461], ["O", 0.8091, 0.9684, 0.4648], ["O", 0.9536, 0.297, 0.8996], ["Tm", 0.9625, 0.9095, 0.5191], ["O", 0.9675, 0.9501, 0.2345], ["Tm", 0.6287, 0.7058, 0.6442], ["O", 0.5257, 0.7291, 0.4825], ["O", 0.0229, 0.7485, 0.5049], ["Tm", 0.3106, 0.2554, 0.7911], ["O", 0.0504, 0.1412, 0.3088], ["O", 0.7528, 0.0369, 0.6845], ["O", 0.1665, 0.9938, 0.5612], ["Tm", 0.7634, 0.8717, 0.8632], ["O", 0.6243, 0.4204, 0.4937], ["O", 0.8141, 0.8782, 0.3444], ["O", 0.7065, 0.57, 0.6716], ["O", 0.0247, 0.4342, 0.3049], ["Tm", 0.4622, 0.6781, 0.2998], ["Tm", 0.2491, 0.2142, 0.5378], ["Tm", 0.0147, 0.478, 0.6072], ["O", 0.9375, 0.3238, 0.7799], ["Tm", 0.4072, 0.8413, 0.4376], ["O", 0.6354, 0.6128, 0.2624], ["O", 0.4971, 0.7903, 0.6035], ["O", 0.2708, 0.5719, 0.371], ["O", 0.3947, 0.416, 0.7227], ["O", 0.5894, 0.2551, 0.889], ["Tm", 0.4579, 0.4247, 0.4389], ["O", 0.7529, 0.1291, 0.3192], ["O", 0.8466, 0.5225, 0.5781], ["O", 0.3456, 0.4569, 0.2704], ["O", 0.2267, 0.5738, 0.744], ["O", 0.8121, 0.8589, 0.7786], ["O", 0.4735, 0.9708, 0.5167], ["O", 0.244, 0.8469, 0.3896], ["Tm", 0.3039, 0.0843, 0.3857], ["O", 0.3357, 0.2974, 0.3652], ["Tm", 0.6681, 0.7718, 0.4143], ["Tm", 0.1463, 0.6578, 0.3233], ["O", 0.0321, 0.7447, 0.7495], ["O", 0.5372, 0.8392, 0.3713], ["O", 0.7634, 0.0597, 0.833], ["O", 0.7407, 0.119, 0.5632], ["Tm", 0.8533, 0.5126, 0.4865], ["Tm", 0.837, 0.3358, 0.3578], ["O", 0.2385, 0.5357, 0.624], ["O", 0.9842, 0.2865, 0.6503], ["O", 0.5569, 0.7544, 0.8337], ["Tm", 0.626, 0.4236, 0.5894], ["O", 0.9982, 0.5519, 0.4103], ["Tm", 0.2435, 0.0595, 0.6517], ["Tm", 0.0347, 0.773, 0.4138], ["Tm", 0.7822, 0.6396, 0.3309], ["O", 0.5166, 0.5396, 0.5872], ["Tm", 0.6423, 0.9086, 0.7577], ["Tm", 0.9393, 0.0745, 0.6331], ["O", 0.0209, 0.1291, 0.5391], ["O", 0.5375, 0.4358, 0.8093], ["O", 0.0869, 0.9913, 0.4294], ["O", 0.3928, 0.169, 0.7214], ["Tm", 0.1476, 0.4967, 0.4476], ["Tm", 0.4094, 0.574, 0.787], ["O", 0.9243, 0.4892, 0.6949], ["O", 0.793, 0.7028, 0.9004], ["O", 0.1073, 0.1713, 0.7488], ["O", 0.9989, 0.7345, 0.3217], ["Tm", 0.6794, 0.486, 0.8728], ["Tm", 0.4322, 0.058, 0.7853], ["Tm", 0.939, 0.6875, 0.6667], ["O", 0.5537, 0.5726, 0.3656], ["Tm", 0.3723, 0.5939, 0.5508], ["Tm", 0.5216, 0.9861, 0.314], ["O", 0.2098, 0.2269, 0.6269], ["Tm", 0.5505, 0.0869, 0.6097], ["Tm", 0.0267, 0.5542, 0.7736], ["Tm", 0.0287, 0.9357, 0.7684], ["O", 0.0165, 0.2758, 0.4115], ["O", 0.4893, 0.0683, 0.4015], ["O", 0.41, 0.131, 0.2949], ["O", 0.4632, 0.2037, 0.5713], ["O", 0.8492, 0.4863, 0.8384], ["O", 0.7989, 0.8643, 0.5854], ["O", 0.6958, 0.4161, 0.3309], ["Tm", 0.5866, 0.3813, 0.7244], ["Tm", 0.2243, 0.8311, 0.5531], ["Tm", 0.4865, 0.3859, 0.3], ["O", 0.8081, 0.6797, 0.4253], ["O", 0.3396, 0.7821, 0.2841], ["O", 0.7673, 0.287, 0.4506], ["Tm", 0.8925, 0.2103, 0.4968], ["O", 0.6528, 0.2821, 0.6554], ["Tm", 0.9599, 0.0608, 0.3926], ["O", 0.2415, 0.3803, 0.8328], ["O", 0.293, 0.4163, 0.491], ["O", 0.3683, 0.2029, 0.4618], ["Tm", 0.646, 0.904, 0.5382], ["O", 0.6444, 0.2298, 0.7711], ["H", 0.6542, 0.638, 0.2233], ["H", 0.0565, 0.0803, 0.2786], ["H", 0.3458, 0.0856, 0.2639], ["H", 0.9888, 0.8804, 0.249], ["H", 0.5406, 0.2087, 0.9232], ["H", 0.0195, 0.3829, 0.918], ["H", 0.0883, 0.0239, 0.8731], ["H", 0.8855, 0.728, 0.9137]]}, "definitions": "The barrier for holes is the channel's valence edge less the insulator's, and that for electrons is the insulator's conduction edge less the channel's. By our own rule, the glass's valence edge passes over one filled level for every 20 anions, which in oxides usually puts it 0.2 to 0.7 eV under the highest, and with nitrogen can put it further. Its conduction edge passes over up to as many empty levels that are spread over fewer than ten atoms.", "run_times": ["r²SCAN and HSE06 on the channel in our DFT code, 2 runs (3 to 12 atoms): 8 to 30 s each on 16 vCPUs (AMD EPYC, Intel Xeon).", "melt, quench and vibrations of the glass with PET-MAD, 6 runs (100 atoms): 1,040 to 2,305 s each on 4 vCPUs (AMD EPYC, Intel Xeon).", "r²SCAN relaxation of the glass in our DFT code, 6 runs (100 atoms): 101 to 878 s each on 16 vCPUs (AMD EPYC, Intel Xeon).", "levels of the glass in our DFT code, once with HSE06 and twice with dielectric-dependent PBE0, 6 runs (100 atoms): 205 to 472 s each on 16 vCPUs (AMD EPYC, Intel Xeon).", "melt and quench of the film with PET-MAD, 16 runs (122 atoms): 722 to 2,474 s each on 4 vCPUs (AMD EPYC, Intel Xeon).", "relaxation of the sheet on the film with PET-MAD and D3, 16 runs (158 atoms): 366 to 921 s each on 4 vCPUs (AMD EPYC).", "r²SCAN+rVV10 relaxation of the stack in our DFT code, 16 runs (158 atoms): 73 to 253 s each on 16 vCPUs (AMD EPYC, Intel Xeon)."]}